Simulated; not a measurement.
{"compound": "Cr(C8H11N)(CO)3", "formula": "C11H11CrNO3", "g_per_mol": 257.2, "ligands_with_charges_guessed_from_their_bond_lengths": {"C8H11N": "CN(C)c1ccccc1, bound by 6 C", "CO": "[C-]#[O+], bound by 1 C"}, "crystal": "The start is a measured structure (at 100 K, Zeller and Hunter, 2005, doi:10.1107/S1600536804031484; COD 2204834). As it's used here, it's in P-1 and is made of molecules, with 4 C11H11CrNO3 in a primitive cell.", "method": "Plane-wave PAW DFT in VASP 6.6.1, at 520 eV, without spin–orbit coupling. rev-vdW-DF2 relaxed the crystal, with its cell and in its starting symmetry unless a mode at Γ proved clearly unstable, and the free molecule. r²SCAN-D4, r²SCAN+rVV10 and, in all but the dearest crystals, PBE0-D4 are single points on those structures. The compound is taken to stay this crystal and to evaporate whole: melting, other crystal forms, the loss of a ligand and decomposition weren't calculated, so a value doesn't show that it can be sublimed. Each molecule is in a cube that keeps it over 9 Å from its images, with a dipole correction. The crystal's k-mesh is 3×2×2 for its energies, in a primitive cell of 7.1×12.6×14.0 Å, and repeats over at least 10.5 Å for its relaxation. PBE0's exact exchange is cut off at 7 Å in both phases. No larger or smaller molecule was tried in the vapour. Every method shares rev-vdW-DF2's harmonic vibrations. The crystal has no thermal expansion or disorder, which overstates the entropy of sublimation and the pressure. The gas is ideal, with one conformer and any mirror image. Above its melting point the real pressure is the liquid's, which is lower. The vibrations come from finite differences, of 0.007 Å in the gas and 0.007 Å in the crystal, in a cell of 216 atoms at one k-point, with Phonopy and no dipole–dipole correction. Imaginary modes count as real, and none as under 8 cm⁻¹. By our own approximation, each group that can turn has a weak further spring, so that its entropy tends to a free rotor's and doesn't grow without limit.", "known_errors": ["In a check against measurements, rev-vdW-DF2 met our marks for enthalpies and temperatures, but missed our mark for changes between like compounds. They're mostly halides, carbonyls, cyclopentadienyls and β-diketonates, with no amide or alkoxide. Some vibrations, single points and gases' shapes were redone after its first scores.", "On 69 measured crystals the enthalpy's mean error was 13% in rev-vdW-DF2, 13% in r²SCAN-D4, 19% in r²SCAN+rVV10 and 11% in PBE0-D4, with biases of +8%, +3%, +17% and +3%. Part of that is the measurements', as two of one compound differ by 13% on average, in the 39 that have several. In rev-vdW-DF2 the change between 92 like pairs was off by 14 kJ/mol (81% of its mean size), with the right sign in 40 of the 53 changes of 10 kJ/mol or more.", "On 29, the kelvins at which a measured pressure is reached were off by 8%, 12%, 8% and 12%, in that order of methods, and the pressures by a mean 1.0, 1.6, 1.0 and 1.7 powers of ten. For the 16 metal-organics, hypothetical packings included, log10 of the calculated pressure over the measured one averaged +1.2, +1.9, +0.1 and +2.4, and 9 M(acac)3's entropies of sublimation were 12 to 20% too high, which r²SCAN+rVV10's high enthalpies offset.", "Hypothetical packings were off by 24% in 25 enthalpies and 15% in 6 temperatures, in rev-vdW-DF2. The worst temperature, ZrBr4's, was off by -44%.", "A second DFT program, our DFT code, repeated 44 early crystals' static energies on the same structures. It differed by a mean 1.5% in r²SCAN+rVV10, but was always lower in rev-vdW-DF2: by 4 to 7% for compounds with carbon, and by up to 18% for halides.", "In small crystals, 680 eV (six tested) or finer grids (five) moved the static energies by 0.6% at most. Another 3 Å on the least vacuum and the mesh's least repeat (eleven) moved them by up to 0.3%, or 2% in SbI3. A larger cell for the vibrations moved six crystals' entropies by up to 1.6%, and their lowest optical modes by up to 7%, but in 39 whose first cell had forces of over 0.04 eV/Å it moved the entropy by up to 6%, and in 17 of those a low mode by 10 to 58%. ", "For a random 30 early molecules of over 35 atoms, a longer search of the gas's shapes, from another seed, gained at most 0.6 kJ/mol (0.3% of the static energy). "], "spin": {"net_unpaired_electrons": "0", "about": "No other spin of the crystal's own molecule was calculated."}, "sublimation": [{"change": "Cr(C8H11N)(CO)3, crystal → Cr(C8H11N)(CO)3, gas", "static_energy_kJ_per_mol": {"rev-vdW-DF2": 122.4, "r²SCAN-D4": 118.5, "r²SCAN+rVV10": 129.7, "PBE0-D4": 113.7, "range": "16.0 kJ/mol, 13% of their mean size"}, "enthalpy_at_298_K_kJ_per_mol": {"rev-vdW-DF2": 116.2, "r²SCAN-D4": 112.3, "r²SCAN+rVV10": 123.5, "PBE0-D4": 107.4, "range": "16.1 kJ/mol, 14% of their mean size"}, "entropy_at_298_K_and_1_bar_J_per_mol_K": 216, "zero_point_change_kJ_per_mol": -4.7}], "vapour_pressure_over_the_crystal": {"°C": [25, 100, 150, 200], "log10_Pa": {"rev-vdW-DF2": [0.0], "r²SCAN-D4": [0.5, 2.4, 3.8], "r²SCAN+rVV10": [-5.4, -1.0, 1.0, 2.6], "PBE0-D4": [-2.5, 1.2, 3.0, 4.3]}, "K_at_which_it_is_133_Pa_(1_Torr)": {"rev-vdW-DF2": 430, "r²SCAN-D4": 415, "r²SCAN+rVV10": 458, "PBE0-D4": 397, "range": "61 K, 14% of their mean size"}}, "parts_of_the_first_static_energy_kJ_per_mol": {"parting_the_rigid_molecules_in_rev-vdW-DF2": 127.5, "their_relaxing_in_the_gas_in_rev-vdW-DF2": -5.0, "the_D4_term_of_r²SCAN-D4": 57.1, "the_D4_term_of_PBE0-D4": 95.4}, "in_rev-vdW-DF2": {"mean_bonds_Å": {"measured": {"Cr–C": 2.112}, "relaxed_crystal": {"Cr–C": 2.11}, "gas": {"Cr–C": 2.098}}, "crystal": {"density_g_per_cm3": 1.567, "short_contacts_between_molecules_Å": {"O···H": 2.31, "C···C": 3.21, "C···H": 2.64, "Cr···C": 4.26}, "lowest_optical_modes_at_Γ_cm-1": "26 31 31 33 34 37 38 42 46 48 52 52", "space_group": "P-1", "hall_symbol": "-P 1", "cell_Å_and_degrees": [7.088, 12.566, 13.988, 115.229, 91.117, 102.727], "fractional_sites": "Cr 0.7267 0.6009 0.3323; Cr 0.6133 0.9315 0.7436; O 0.3698 0.4595 0.3763; O 0.5015 0.7840 0.3559; O 0.5957 0.4698 0.0966; O 0.8969 0.8119 0.7930; O 0.9096 0.0152 0.6243; O 0.7802 0.1578 0.9452; N 0.1292 0.5431 0.1949; N 0.2423 0.0680 0.8578; C 0.5100 0.5138 0.3569; C 0.5907 0.7113 0.3455; C 0.6468 0.5216 0.1891; C 0.1709 0.6175 0.1376; C 0.1106 0.4129 0.1339; C 0.9034 0.6786 0.4905; C 0.9684 0.7539 0.4402; C 0.8956 0.5534 0.4338; C 0.0338 0.7076 0.3391; C 0.9624 0.5060 0.3332; C 0.0493 0.5847 0.2872; C 0.7853 0.8600 0.7745; C 0.7921 0.9826 0.6714; C 0.7152 0.0694 0.8649; C 0.2537 0.1786 0.8450; C 0.2344 0.0810 0.9661; C 0.4052 0.7656 0.6220; C 0.3933 0.8662 0.6037; C 0.3802 0.7739 0.7250; C 0.3484 0.9699 0.6834; C 0.3356 0.8768 0.8053; C 0.3025 0.9737 0.7837; H 0.0353 0.6279 0.1058; H 0.2498 0.5739 0.0709; H 0.2636 0.7084 0.1899; H 0.1578 0.3747 0.1850; H 0.2070 0.4004 0.0716; H 0.9592 0.3626 0.0963; H 0.8499 0.7137 0.5678; H 0.9658 0.8494 0.4782; H 0.8328 0.4917 0.4676; H 0.0793 0.7693 0.3035; H 0.9534 0.4090 0.2927; H 0.4050 0.2360 0.8640; H 0.1627 0.2306 0.8996; H 0.1963 0.1569 0.7637; H 0.1572 0.9949 0.9658; H 0.1533 0.1489 0.0078; H 0.3818 0.1113 0.0111; H 0.4450 0.6874 0.5609; H 0.4230 0.8658 0.5273; H 0.4003 0.7011 0.7441; H 0.3481 0.0463 0.6660; H 0.3205 0.8793 0.8835"}, "gas": {"Cr(C8H11N)(CO)3": {"search": "The learned potential OrbMol-v2 relaxed 32 shaken starts, with any groups turned, and no other isomer tried. DFT relaxed the shape that it has in the crystal's start, and the potential's lowest. They ended within 0.3 kJ/mol. One ring was then turned halfway to its next atom and it was relaxed again, which gained under 0.3 kJ/mol, if anything.", "ligand_atoms_at_bonding_distance": "Cr has 9 C", "dipole_D": 7.23, "symmetry_within_0.3_Å": {"symmetry_number": 1}, "lowest_modes_cm-1": "22 73 75 80 88 92 115 127 162 166 257 273", "structure_Å": "Cr -0.326 -0.585 0.116; O 2.248 -0.729 -1.421; O 0.493 -2.969 1.741; O -1.598 -2.507 -1.803; N 1.143 2.475 -0.352; C 1.238 -0.697 -0.821; C 0.179 -2.036 1.104; C -1.096 -1.754 -1.057; C 2.418 2.511 0.355; C 1.162 2.789 -1.776; C -2.070 0.188 1.245; C -2.109 0.663 -0.085; C -0.886 0.393 1.988; C -1.033 1.400 -0.636; C 0.200 1.128 1.456; C 0.121 1.713 0.152; H 2.282 2.874 1.384; H 3.084 3.214 -0.160; H 2.908 1.520 0.383; H 1.266 1.883 -2.401; H 2.012 3.451 -1.977; H 0.247 3.323 -2.068; H -2.891 -0.400 1.653; H -2.971 0.444 -0.715; H -0.789 -0.038 2.986; H -1.096 1.716 -1.674; H 1.102 1.230 2.054"}}}, "run_times": ["r²SCAN single point on a molecule, to choose its spin, in VASP (27 atoms): 92 s on 16 vCPUs (Intel Xeon).", "rev-vdW-DF2 relaxation of a crystal and its cell in VASP (108 atoms): 1,627 s on 16 vCPUs (AMD EPYC).", "rev-vdW-DF2 force constants of a crystal by finite differences in VASP, 11 runs (216 atoms): 2,631 to 3,964 s each on 32 vCPUs (AMD EPYC, Intel Xeon).", "phonons and free energies from the force constants, in Phonopy (108 atoms): 4 s on 4 vCPUs (Intel Xeon).", "single points on a crystal, up to r²SCAN+rVV10, in VASP (108 atoms): 2,279 s on 16 vCPUs (AMD EPYC).", "single points on a crystal, up to PBE0, in VASP (108 atoms): 20,396 s on 32 vCPUs (Intel Xeon).", "rev-vdW-DF2 single point on a molecule in its crystal's shape, in VASP, 2 runs (27 atoms): 87 to 112 s each on 16 vCPUs (AMD EPYC, Intel Xeon).", "a search of a molecule's shapes, with the learned potential OrbMol-v2 (27 atoms): 119 s on 8 vCPUs (AMD EPYC).", "rev-vdW-DF2 relaxation of a molecule in VASP, 3 runs (27 atoms): 2,112 to 2,879 s each on 16 vCPUs (Intel Xeon).", "rev-vdW-DF2 force constants of a molecule by finite differences in VASP, 2 runs (27 atoms): 1,757 to 1,964 s each on 16 vCPUs (AMD EPYC, Intel Xeon).", "single points on a molecule, up to r²SCAN+rVV10, in VASP (27 atoms): 429 s on 16 vCPUs (AMD EPYC).", "single points on a molecule, up to PBE0, in VASP (27 atoms): 258 s on 16 vCPUs (AMD EPYC)."]}